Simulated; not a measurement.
{"formula": "Sb2TeSe2", "space_group": "R3m", "property": "point defect", "of": {"defect": "Mn on Sb's site", "site": ["Sb", "3a", 0, 0, 0.2097]}, "method": {"name": "DD-RSH-CAM supercell at one k-point, with the atoms held where r²SCAN+rVV10 left them after a search in PBEsol, and corrected for its size", "program": "VASP 6.6.1, with our DFT code for the band gap and the permittivities, and pydefect 0.10.1 for the correction", "known_error": "Only four levels of V to Ni in semiconductors were checked, which were 0.5 eV from measured ones on average and up to 1.2."}, "notes": ["Charges from +4 to −2 were calculated, in a supercell of 50 atoms whose images lie 10.9 Å apart. There, at one mean-value k-point, away from Γ, VASP relaxed 39 defect structures with PBEsol, and then, with r²SCAN+rVV10, the best at each charge that the defect held. A relaxation stops, often at its first step in the second functional, once it is predicted to gain under 4 meV more in the first or 8 meV in the second, and that gain is counted. One that runs out of steps may have up to 50 meV left. The size correction (after Kumagai and Oba) uses a static permittivity of 21 to 189 by axis. Of two sites it is on the one that is lowest at a charge of +4, by 0.00 eV in PBEsol. Its other charges were started only there, and on another site its levels may differ.", "Where Mn has a partly filled d or f shell, its levels are less sure, since its structures and spins are r²SCAN's, and a hybrid too can misplace such a shell.", "Only the nearest neighbours are listed, so longer bonds may be left out.", "The remaining notes are on the crystal's structure and ground state.", "The ground state's two gaps alone don't show whether spin–orbit coupling has inverted the bands.", "Without spin–orbit coupling, a narrow gap in r²SCAN+rVV10 of a compound of Sb, Te, Hg or Tl can be too wide as well as too narrow.", "With spin–orbit coupling a gap in r²SCAN+rVV10 is usually too narrow, unless the bands are inverted, so it needn't be nearer the real one than the gap without."], "caution": "Some of these results are doubtful; see the notes after them.", "structure": {"cell": {"a": 4.116, "c": 29.679}, "sites": [["Sb", "3a", 0, 0, 0], ["Sb", "3a", 0, 0, 0.2097], ["Te", "3a", 0, 0, 0.3928], ["Se", "3a", 0, 0, 0.6041], ["Se", "3a", 0, 0, 0.8258]], "relaxed_in": "r²SCAN+rVV10", "starting_structure": "a calculated one from the Materials Project"}, "values": {"host_band_gap_eV": 0.61, "stable_charges": [0, -1], "further_charges_may_be_stable": true, "transition_levels": [{"charges": "0/-1", "above_valence_band_eV": null, "below_conduction_band_eV": null}]}, "ground_state": {"method": "r²SCAN+rVV10", "program": "our DFT code", "energy_above_hull_meV_per_atom": 9, "magnetic_order": "none"}, "notes_on_the_results": {"notes": ["VASP then ran DD-RSH-CAM on two of the defect's structures and on the perfect cell, with the atoms held. Those are the states that were stable in r²SCAN or might become so, and the hybrid hasn't tested any other charge. The valence-band top is the perfect cell's highest level, moved by r²SCAN's step from its k-point to the true top, and the gap of 0.6 eV is DD-RSH-CAM's by our DFT code. These values leave out spin–orbit coupling, which narrows the ground state's gap by 0.33 eV. DD-RSH-CAM's share of exact exchange falls from 100% at short range to 4% at long range, which is the inverse of the crystal's electronic permittivity, and is half way between at 0.4 Å.", "As the Fermi level rises through the gap, the defect's charge goes from 0 to −1. (0/−1) isn't settled: at a charge of 0, a further hole may well be held like the one before it, but this method can't show by how much. It isn't known whether the defect can turn positive.", "Counting from the valence-band top, the study from r²SCAN+rVV10's energies, in HSE06's gap of 0.6 eV, has (0/−1) not settled.", "At a charge of −1, with five unpaired electrons and 97% of the atoms' spin on one Mn, it has 6 Se at 2.68 to 2.83 Å, where Sb had 6 Se at 2.81 to 2.99 Å.", "In DD-RSH-CAM some of the charge is in a band at a charge of 0, so that state is left out.", "These further numbers aren't settled. A state at a charge of 0 isn't counted, since some of the charge is in a band. If it is counted, then by DD-RSH-CAM's own states, at 0 and −1, (0/−1) lies 0.04 eV inside the valence band. The energy of so spread a hole depends on the cell. At its one k-point, the perfect crystal's highest filled level lies 0.11 eV below the valence-band top, and the hole gains up to 0.07 eV by exchange with itself.", "The remaining notes are on the crystal's structure and ground state.", "Learned potentials relaxed some other structures of this formula and put them higher, and DFT didn't calculate them, so one may still be lower."]}, "run_times": {"this_property": ["Our DFT code, r²SCAN DFPT permittivity and Born charges with their ground state (5 atoms, 338 k-points, 3,267-point k-mesh for the density and further k-points of its own for the field's response): 53 s on 16 vCPUs (AMD EPYC).", "Our DFT code, RPA@r²SCAN dielectric matrix at one q-point with its ground state (5 atoms, 4 k-points, 1,303 empty bands, 150 eV screening cutoff): 13 s on 16 vCPUs (AMD EPYC).", "Our DFT code, DD-RSH-CAM single point (5 atoms, 121 k-points): 40 s on 16 vCPUs (AMD EPYC).", "Our DFT code, DD-RSH-CAM's screened stand-in single point with band energies (5 atoms, 121 k-points, bands at 7 k-points): 2.1 min on 16 vCPUs (AMD EPYC).", "Our DFT code, r²SCAN single point, 2 runs (5 atoms): 7 s (100 k-points) and 10 s (338 k-points) on 4 vCPUs (AMD EPYC).", "Our DFT code, r²SCAN single point with band energies, 4 runs (5 atoms): from 7 s (144 k-points, bands at 4 k-points) to 17 s (200 k-points, bands at 104 k-points) on 4 vCPUs (AMD EPYC), summing to 45 s.", "Our DFT code, HSE06 single point with band energies (5 atoms, 121 k-points, bands at 8 k-points): 1.9 min on 16 vCPUs (AMD EPYC).", "Our DFT code, r²SCAN DFPT Γ-point phonons, permittivity and Born charges with their ground state (5 atoms, 338 k-points, 3,267-point k-mesh for the density and further k-points of its own for the field's response): 74 s on 16 vCPUs (AMD EPYC).", "pydefect, finite-size charge corrections, 38 runs: 2 to 4 s each on 4 vCPUs, summing to 98 s.", "Its runs, timed or not, include those on the perfect crystal, and the semilocal search for the defect's structures."]}}